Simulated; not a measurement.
{"formula": "Rb2F13", "space_group": "P-1", "property": "magnetic ground state among collinear orders", "method": {"name": "r²SCAN", "program": "dft", "known_error": "On insulators without a U in our tests, it told rightly whether a magnet has a net moment or is an antiferromagnet in 124 of 135, missed measured ordered moments by 0.4 μB on average, and gave an order to 9 of 22 that really have none. Its competing phases and elements may have used any of our builds. Put on one zero, their energies agreed within 0.13 meV per atom in nine of ten, but about one magnetic run in fifty ended in another state."}, "notes": ["The moments are spins alone, and a site's is that within a sphere whose radius is about 0.4 of its atom's shortest bond.", "A label such as F3 counts that element's sites, in the structure's order.", "DFT overbinds the F₃⁻ ion. In our test of the free ion, F⁻ and F₂ bind by 1.03 eV in CCSD(T), but by 1.76 in r²SCAN and 1.24 in HSE06. So a crystal that holds it can seem more stable than it is, by about that difference for each ion. In our tests on three salts of Br₃⁻ and I₃⁻, which are measured from the solid halogens, r²SCAN and HSE06 differed by under 0.1 eV, against 0.6 to 0.7 for those of F₃⁻.", "Where the moments lie on non-metals, the gap in r²SCAN can be far narrower than a hybrid functional's."], "caution": "Some of these results are doubtful; see the notes after them.", "values": {"magnetic_order": "ferromagnetic", "kind_of_order_is_decided_in_this_method": false, "net_moment_μB_per_formula_unit": 1.0, "magnetisation_T": 0.049, "site_moments_μB": {"F3": 0.49}}, "structure": {"cell": {"a": 4.723, "b": 6.203, "c": 8.805, "alpha": 94.05, "beta": 103.18, "gamma": 106.26}, "sites": [["Rb", "2i", 0.4289, 0.9667, 0.7456], ["F", "1a", 0, 0, 0], ["F", "2i", 0.3327, 0.4409, 0.7854], ["F", "2i", 0.1349, -0.0002, 0.4307], ["F", "2i", 0.2025, 0.3856, 0.4129], ["F", "2i", 0.2094, 0.6169, 0.4098], ["F", "2i", 0.141, 0.7771, -0.0238], ["F", "2i", 0.6397, 0.5582, 0.8704]], "relaxed_in": "r²SCAN", "starting_structure": "a calculated one from the Alexandria database"}, "ground_state": {"method": "r²SCAN", "program": "dft", "energy_above_hull_meV_per_atom": 25}, "notes_on_the_results": {"notes": ["The lowest orders that were compared lie within 1 meV per magnetic atom of each other, so in this method the crystal would order only below about 10 K, if at all, unless other pairs of spins couple more strongly.", "The crystal's relaxation moved far from the starting structure.", "The magnetic order is undecided, since the lowest states are too close to rank with confidence. One of them has opposed spins and no net moment, and the values are for another.", "This is the lowest state found from 22 collinear starts. With the full k-points, and relaxed only where that promised a gain, the best other state, in which the share of F3–F3 pairs that are opposed is none at 3.38 Å, none at 6.08 Å and all at 7.40 Å, lies within 0.1 meV per magnetic atom of it. The atoms that count as magnetic here are 15% of the F."]}}